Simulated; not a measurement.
{"material": "amorphous Sm₀.₉Si₀.₁O₁.₅₅ on 4H-SiC", "family": "amorphous insulators on GaN and silicon carbide", "design": {"channel": "4H-SiC", "host": "Sm", "guest": "Si", "share": 0.1, "nitrogen": 0}, "what": "one cell of amorphous Sm₀.₉Si₀.₁O₁.₅₅", "formula": "Sm34O59Si4", "method": "Quenched from the melt with the learned potential PET-MAD, which also gave the vibrations, and relaxed with its cell in r²SCAN (our DFT code). The gap with vibrations is from one snapshot, so its difference from the gap at rest is noisy. A gap is at Γ. It passes over one filled level for every 20 anions, and up to as many empty ones that are spread over fewer than ten atoms. The optical permittivity is from r²SCAN in VASP.", "check_against_measurements": {"summary": "Barriers for holes were compared with 18 photoemission values from three groups, mostly of simple oxides on GaN. A change of insulator within one group's values was 0.63 eV off, against 1.03 eV for predicting no change, but among the metal oxides alone it was hardly better than predicting no change. Barriers for electrons failed the same check (1.6 eV off, no better than no change), and oxynitrides, the interface's own dipole and the other properties are unchecked.", "properties": {"barrier for holes": {"bar": "missed, with an error in a change of 0.63 eV, where 0.5 was allowed and predicting no change gives 1.03", "least_change_taken_as_resolved": "0.65 eV"}}, "failed": {"barrier for electrons": "an error in a change of 1.63 eV, against a bar of 0.50 and 1.60 for predicting no change"}}, "caveats": ["The learned potential treated Sm as Y. DFT has Sm with its 4f shell in the core, so the edges leave out any 4f levels.", "The hybrid's gaps of these glasses can miss those of real films by about 2 eV either way. Silica's is 9.9 eV against a measured 8.9 (Afanas'ev and Stesmans, 2000), and MgO's barriers on GaN are 2.3 eV for holes and 0.1 for electrons, against a measured 1.2 and 2.8 (Supardan and colleagues, 2019)."], "caution": "Some of these results are doubtful; see the notes after them.", "quench_ps": 14.1, "partly_crystallised": false, "density_g_cm3": 6.751, "optical_permittivity_zz": 3.842, "gap_ev": {"r2scan": 3.865, "hse06": 4.852, "dielectric_dependent_pbe0": 5.678, "dielectric_dependent_pbe0_with_vibrations": 5.43}, "cations": {"Si": {"anions_around": 4.0, "median_bond_angstrom": 1.642}, "Sm": {"anions_around": 6.294, "median_bond_angstrom": 2.366}}, "largest_force_left_ev_angstrom": 0.028, "structure_from_learned_potential": {"lattice_angstrom": [[11.242, 0.0, 0.0], [0.0, 11.242, 0.0], [0.0, 0.0, 11.242]], "sites_fractional": [["Si", 0.9522, 0.3758, 0.0884], ["O", 0.2688, 0.9682, 0.2533], ["O", 0.272, 0.5081, 0.35], ["Sm", 0.7553, 0.5702, 0.9266], ["Sm", 0.8939, 0.3892, 0.3576], ["Sm", 0.1746, 0.4546, 0.9182], ["Sm", 0.184, 0.3796, 0.235], ["Sm", 0.9388, 0.6644, 0.2005], ["O", 0.379, 0.7499, 0.3743], ["O", 0.9504, 0.5365, 0.4958], ["O", 0.9772, 0.1383, 0.6005], ["Sm", 0.5593, 0.0677, 0.9649], ["O", 0.018, 0.4825, 0.1646], ["O", 0.2028, 0.8439, 0.8293], ["O", 0.6162, 0.6168, 0.6901], ["Sm", 0.9494, 0.3144, 0.6886], ["Sm", 0.274, 0.0087, 0.8403], ["O", 0.102, 0.7708, 0.1267], ["Sm", 0.5042, 0.9846, 0.6547], ["Sm", 0.0236, 0.1211, 0.9601], ["O", 0.3354, 0.0879, 0.6598], ["O", 0.9575, 0.9408, 0.8741], ["O", 0.6577, 0.0326, 0.3123], ["O", 0.1226, 0.6191, 0.8553], ["Sm", 0.98, 0.7262, 0.5101], ["Sm", 0.0598, 0.7769, 0.9367], ["O", 0.7033, 0.7607, 0.8464], ["O", 0.4359, 0.0872, 0.135], ["Sm", 0.7963, 0.8908, 0.9944], ["Sm", 0.8051, 0.1225, 0.216], ["Si", 0.2917, 0.079, 0.1611], ["O", 0.2643, 0.5032, 0.0909], ["Sm", 0.7472, 0.913, 0.4329], ["O", 0.4187, 0.6274, 0.8725], ["Sm", 0.2587, 0.8485, 0.4829], ["Sm", 0.6282, 0.6049, 0.2561], ["O", 0.1554, 0.6934, 0.5833], ["Sm", 0.2714, 0.2663, 0.7172], ["O", 0.5777, 0.3706, 0.5972], ["O", 0.8937, 0.8074, 0.3304], ["Sm", 0.8469, 0.0255, 0.7277], ["O", 0.2116, 0.0612, 0.0413], ["O", 0.6933, 0.0563, 0.5881], ["O", 0.0801, 0.3568, 0.3928], ["O", 0.6184, 0.9053, 0.0774], ["Sm", 0.7153, 0.2842, 0.8896], ["Sm", 0.5065, 0.7067, 0.5178], ["O", 0.263, 0.1994, 0.2397], ["O", 0.2907, 0.3154, 0.5304], ["O", 0.5515, 0.2016, 0.8267], ["O", 0.5077, 0.4396, 0.2131], ["O", 0.4817, 0.2378, 0.3974], ["Sm", 0.455, 0.5031, 0.028], ["O", 0.7227, 0.2755, 0.3168], ["Sm", 0.2636, 0.6785, 0.2291], ["Sm", 0.5116, 0.7759, 0.9679], ["O", 0.056, 0.3216, 0.0021], ["O", 0.4295, 0.9828, 0.4561], ["O", 0.8223, 0.3295, 0.5338], ["O", 0.4169, 0.7488, 0.1344], ["O", 0.6017, 0.4419, 0.9103], ["O", 0.8797, 0.7073, 0.0193], ["O", 0.376, 0.5499, 0.6024], ["O", 0.9276, 0.0023, 0.1127], ["O", 0.8368, 0.4158, 0.0165], ["Sm", 0.6604, 0.2223, 0.4961], ["O", 0.8256, 0.6961, 0.6454], ["Sm", 0.314, 0.1391, 0.4432], ["Si", 0.993, 0.0397, 0.4993], ["O", 0.7179, 0.0121, 0.8679], ["Sm", 0.0573, 0.9225, 0.2579], ["O", 0.6193, 0.7834, 0.3568], ["Sm", 0.7501, 0.5042, 0.585], ["O", 0.124, 0.7637, 0.3585], ["O", 0.8066, 0.4375, 0.7638], ["O", 0.8865, 0.1942, 0.8293], ["Sm", 0.5546, 0.2521, 0.2187], ["O", 0.3853, 0.8168, 0.6332], ["O", 0.9185, 0.0564, 0.3746], ["Sm", 0.4943, 0.4647, 0.7469], ["O", 0.1301, 0.0122, 0.457], ["O", 0.5958, 0.5504, 0.4418], ["O", 0.8052, 0.5477, 0.2739], ["Sm", 0.2771, 0.6875, 0.7397], ["O", 0.9287, 0.9211, 0.5608], ["O", 0.6175, 0.6267, 0.0558], ["Si", 0.7004, 0.7352, 0.7046], ["O", 0.1505, 0.158, 0.8217], ["O", 0.9341, 0.2709, 0.1855], ["Sm", 0.44, 0.4276, 0.4473], ["O", 0.6408, 0.8324, 0.6156], ["O", 0.6779, 0.1931, 0.0712], ["Sm", 0.4928, 0.9032, 0.2642], ["O", 0.4558, 0.9396, 0.857], ["O", 0.3439, 0.3886, 0.8545], ["Sm", 0.1599, 0.4839, 0.5208], ["O", 0.1228, 0.3984, 0.7056]]}, "structure_after_r2scan": {"lattice_angstrom": [[11.473, -0.205, -0.175], [-0.205, 11.781, -0.034], [-0.175, -0.034, 11.233]], "sites_fractional": [["Si", 0.9501, 0.3748, 0.0849], ["O", 0.2718, 0.9835, 0.2644], ["O", 0.2747, 0.5101, 0.3473], ["Sm", 0.7549, 0.5643, 0.9248], ["Sm", 0.8929, 0.3932, 0.3539], ["Sm", 0.174, 0.4571, 0.9094], ["Sm", 0.1828, 0.3778, 0.2315], ["Sm", 0.9507, 0.6638, 0.2076], ["O", 0.3748, 0.7616, 0.3738], ["O", 0.9508, 0.539, 0.4986], ["O", 0.9815, 0.1365, 0.5988], ["Sm", 0.5594, 0.057, 0.9676], ["O", 0.0127, 0.4774, 0.1679], ["O", 0.1824, 0.8468, 0.8023], ["O", 0.6228, 0.618, 0.6963], ["Sm", 0.9529, 0.3097, 0.6891], ["Sm", 0.2626, 0.0056, 0.8383], ["O", 0.1075, 0.7779, 0.1191], ["Sm", 0.5108, 0.9913, 0.6667], ["Sm", 0.0214, 0.1262, 0.9698], ["O", 0.3275, 0.0823, 0.6587], ["O", 0.9578, 0.9457, 0.882], ["O", 0.6561, 0.0359, 0.3179], ["O", 0.1237, 0.6217, 0.8526], ["Sm", 0.9797, 0.7269, 0.513], ["Sm", 0.0521, 0.775, 0.9286], ["O", 0.7098, 0.7574, 0.8526], ["O", 0.4307, 0.0874, 0.1327], ["Sm", 0.7989, 0.8851, 0.0028], ["Sm", 0.8017, 0.1217, 0.2151], ["Si", 0.2908, 0.0824, 0.1629], ["O", 0.2629, 0.5066, 0.0903], ["Sm", 0.7493, 0.9158, 0.4369], ["O", 0.4161, 0.622, 0.8711], ["Sm", 0.2582, 0.8547, 0.4857], ["Sm", 0.6336, 0.6152, 0.2583], ["O", 0.16, 0.6925, 0.5753], ["Sm", 0.2762, 0.2607, 0.7202], ["O", 0.582, 0.3739, 0.5965], ["O", 0.8917, 0.8078, 0.3277], ["Sm", 0.8465, 0.0213, 0.7296], ["O", 0.2044, 0.0551, 0.0478], ["O", 0.697, 0.0545, 0.5884], ["O", 0.0801, 0.3631, 0.3933], ["O", 0.6215, 0.9059, 0.0857], ["Sm", 0.7081, 0.2804, 0.8774], ["Sm", 0.5055, 0.7106, 0.5198], ["O", 0.266, 0.2027, 0.231], ["O", 0.299, 0.315, 0.5303], ["O", 0.5514, 0.1683, 0.8033], ["O", 0.5071, 0.4408, 0.2201], ["O", 0.4831, 0.2384, 0.3929], ["Sm", 0.4531, 0.496, 0.0265], ["O", 0.7222, 0.2741, 0.314], ["Sm", 0.2631, 0.6779, 0.2235], ["Sm", 0.5137, 0.7712, 0.9674], ["O", 0.0512, 0.3307, 0.9973], ["O", 0.4368, 0.9892, 0.4639], ["O", 0.8236, 0.3305, 0.5339], ["O", 0.4186, 0.7529, 0.1345], ["O", 0.5989, 0.4328, 0.9075], ["O", 0.8807, 0.7029, 0.0242], ["O", 0.3737, 0.5569, 0.5963], ["O", 0.9266, 0.0057, 0.118], ["O", 0.8335, 0.4109, 0.0172], ["Sm", 0.6592, 0.2185, 0.4973], ["O", 0.8292, 0.6977, 0.6558], ["Sm", 0.3171, 0.136, 0.4434], ["Si", 0.9939, 0.0382, 0.5011], ["O", 0.7122, 0.9949, 0.8678], ["Sm", 0.0576, 0.9266, 0.2566], ["O", 0.6155, 0.7874, 0.3607], ["Sm", 0.7536, 0.5047, 0.585], ["O", 0.1175, 0.7611, 0.3514], ["O", 0.8093, 0.4323, 0.7654], ["O", 0.8807, 0.1905, 0.8289], ["Sm", 0.5523, 0.2567, 0.211], ["O", 0.39, 0.82, 0.6355], ["O", 0.9165, 0.0527, 0.3769], ["Sm", 0.4888, 0.4723, 0.7386], ["O", 0.1254, 0.0114, 0.4568], ["O", 0.5965, 0.5573, 0.4451], ["O", 0.8066, 0.5522, 0.2783], ["Sm", 0.2777, 0.6949, 0.7403], ["O", 0.9329, 0.9233, 0.563], ["O", 0.615, 0.6218, 0.0524], ["Si", 0.7065, 0.7346, 0.7103], ["O", 0.148, 0.1609, 0.8261], ["O", 0.9356, 0.2687, 0.1763], ["Sm", 0.4439, 0.4271, 0.436], ["O", 0.6495, 0.8312, 0.626], ["O", 0.6751, 0.1943, 0.0644], ["Sm", 0.4905, 0.9095, 0.2672], ["O", 0.4416, 0.9298, 0.8642], ["O", 0.3498, 0.3866, 0.862], ["Sm", 0.1671, 0.4895, 0.5228], ["O", 0.1321, 0.3956, 0.7055]]}, "notes_on_the_results": {"known_limit": "Against 12 measured cases on GaN and SiC, ten of this method's conduction edges were within about 0.8 eV, as often high as low. MgO's was about 3 eV too low, and that of an oxide of Al and Ti 1.5 eV too high. So a change in the barrier for electrons between insulators was no better than predicting none. Where our DFT code holds a lanthanide's 4f shell in the core, it uses pslibrary's PAW files with an added f projector. That projector was set by agreement with VASP, so a repeat in VASP isn't wholly independent. "}, "run_times": ["r²SCAN and HSE06 on the channel's crystal in our DFT code (8 atoms): 8 s on 16 vCPUs (Intel Xeon).", "melt, quench and vibrations of the glass with PET-MAD, 6 runs (97 atoms): 747 to 2,359 s each on 4 vCPUs (AMD EPYC, Intel Xeon).", "r²SCAN relaxation of the glass in our DFT code, 6 runs (97 atoms): 131 to 551 s each on 16 vCPUs (AMD EPYC, Intel Xeon).", "levels of the glass in our DFT code, once with HSE06 and twice with dielectric-dependent PBE0, 6 runs (97 atoms): 190 to 382 s each on 16 vCPUs (AMD EPYC).", "melt and quench of the insulator on the channel with PET-MAD, 10 runs (272 atoms): 1,001 to 2,821 s each on 16 vCPUs (AMD EPYC).", "r²SCAN relaxation of the stack in our DFT code, 10 runs (368 atoms): 219 to 696 s each on 16 vCPUs (AMD EPYC, Intel Xeon)."]}